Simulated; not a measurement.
{"material": "amorphous Sb₂₃As₁₇P₉Se₅₁", "nominal_atomic_percent": {"As": 17.0, "P": 9.0, "Sb": 23.0, "Se": 51.0}, "how_its_cells_were_made": "A learned potential (a NEP) cooled 6 melts of about 100 atoms (starting temperature 1200 K) at 0.7 K/ps, under 0.3 GPa, and another, PET-MAD, annealed them. VASP, in r²SCAN+rVV10 without spin, then relaxed each glass's atoms and volume at 0 K. The melts were cooled under a load, which was chosen to bring six trial glasses near their measured densities. So fast a quench leaves more disorder than a real glass has, and the composition may really crystallise or unmix.", "cell": "Number 1 of 6. One cell's values scatter about the glass's.", "atoms_in_the_cell": {"As": 17, "P": 9, "Sb": 22, "Se": 50}, "structure": {"method": "A learned potential's quench, last relaxed in r²SCAN+rVV10 by our DFT code.", "cubic_cell_side_angstrom": 14.266, "positions_angstrom": {"As": [[3.58, 12.29, 11.75], [7.07, 0.74, 12.72], [8.81, 2.29, 1.49], [10.71, 8.54, 8.07], [5.4, 0.97, 3.32], [8.59, 13.09, 2.41], [1.12, 9.78, 13.14], [6.87, 11.99, 11.15], [12.19, 9.07, 6.14], [2.71, 4.58, 12.17], [3.18, 6.84, 13.12], [9.57, 11.06, 13.64], [2.13, 8.32, 11.37], [7.52, 2.57, 8.7], [13.96, 10.08, 7.57], [11.37, 2.91, 9.52], [0.53, 4.9, 10.98]], "P": [[13.09, 7.29, 3.78], [7.12, 10.16, 1.98], [6.67, 1.8, 0.57], [5.44, 9.11, 3.06], [13.36, 6.98, 5.96], [14.04, 12.15, 6.44], [8.31, 9.99, 3.94], [8.8, 8.83, 13.25], [7.74, 0.94, 3.11]], "Sb": [[2.46, 10.32, 4.07], [3.15, 9.58, 0.68], [9.72, 7.61, 1.24], [13.98, 3.95, 7.3], [10.58, 0.54, 13.23], [6.2, 9.14, 12.93], [12.78, 10.9, 1.17], [3.44, 2.56, 1.54], [4.93, 11.36, 7.93], [5.78, 5.49, 4.17], [2.5, 5.44, 5.58], [14.04, 1.55, 12.58], [9.59, 3.49, 5.39], [10.62, 5.79, 12.18], [7.69, 6.47, 8.9], [3.28, 0.75, 11.81], [2.02, 0.04, 7.56], [11.9, 4.81, 1.92], [0.37, 14.18, 0.73], [13.47, 0.9, 4.36], [10.82, 12.39, 8.44], [5.95, 1.0, 7.06]], "Se": [[8.93, 1.79, 11.64], [12.2, 13.44, 1.45], [5.23, 2.54, 5.07], [8.92, 4.73, 10.32], [6.35, 9.45, 5.14], [9.74, 8.19, 11.35], [14.24, 5.5, 2.91], [6.44, 7.24, 2.23], [5.55, 3.72, 0.4], [0.01, 7.19, 11.46], [9.77, 1.86, 7.91], [1.6, 3.82, 14.15], [6.77, 13.02, 8.94], [2.9, 11.71, 9.51], [8.54, 12.13, 4.62], [3.65, 0.3, 0.05], [0.17, 11.63, 4.25], [11.81, 10.5, 13.04], [11.98, 2.78, 13.57], [4.59, 6.91, 6.06], [12.11, 7.04, 0.32], [11.83, 12.53, 6.02], [9.29, 12.08, 11.42], [8.84, 1.01, 5.07], [3.7, 12.84, 6.13], [3.01, 11.82, 1.99], [12.79, 10.99, 9.42], [0.13, 2.05, 2.22], [13.32, 1.76, 8.61], [1.26, 7.72, 5.94], [1.66, 4.85, 8.89], [6.52, 9.71, 10.42], [9.24, 10.42, 7.79], [11.9, 5.0, 8.49], [10.74, 10.03, 2.4], [9.24, 7.07, 6.88], [8.55, 4.17, 2.92], [10.93, 6.41, 3.8], [5.54, 1.83, 11.27], [1.6, 8.5, 2.42], [12.35, 14.06, 11.51], [3.4, 5.27, 3.1], [5.52, 6.71, 12.43], [6.39, 12.31, 1.79], [3.84, 1.77, 8.38], [12.12, 3.19, 4.73], [8.95, 5.33, 14.03], [6.77, 4.46, 7.44], [1.47, 1.61, 5.51], [1.25, 12.04, 12.35]]}}, "density": {"method": "The volume that VASP's r²SCAN+rVV10 gave after the learned potential's quench.", "known_error": "It was about 4% under the measured density in 32 chalcogenide glasses and films.", "g_per_cm3": 4.68}, "thermal_conductivity": {"method": "Calculated by the harmonic theory of Allen and Feldman, in r²SCAN+rVV10 without spin, by our plane-wave PAW DFT code. That relaxed the cell's atoms again at its volume, to 0.003 eV/Å, and found its force constants by perturbation theory, at 300 eV and Γ. They were interpolated to 4×4×4 wavevectors, with the long-ranged forces of the Born charges. A mode's diffusivity sums its couplings to the others by the heat flux, and we gave that sum's delta function a Gaussian's standard deviation of 0.38 meV, which is four spacings of the lower half of the modes. The modes have Bose–Einstein statistics, and the structure is frozen at every temperature. Anharmonicity, the long free paths of sound waves, any electrons' heat and a film's interfaces are left out.", "known_error": "It usually reads low, and it failed its check on changes. For about 35 chalcogenide glasses and films at room temperature, it gave a median of about 0.75 of the measured value, and 0.6 to 1.15 for eight in ten. Most bulk selenides read about 0.7, as did Ge₂Sb₂Te₅, the best-measured film, while one laboratory's films and two Te-rich glasses mostly read high. It followed the changes among bulk Ge–Ga–Se glasses, but among like tellurides it did worse than assuming none. Other temperatures are unchecked, and many such glasses soften or crystallise below 600 K.", "at_300_k_w_per_m_k": 0.149, "along_x_y_and_z_at_300_k_w_per_m_k": [0.159, 0.145, 0.144], "by_temperature_w_per_m_k": {"100 K": 0.136, "150 K": 0.144, "200 K": 0.147, "250 K": 0.149, "300 K": 0.149, "400 K": 0.15, "500 K": 0.151, "600 K": 0.151}}, "dielectric_response": {"method": "Perturbation theory in r²SCAN+rVV10 by our DFT code, on one shifted k-point, with the ions' part from the harmonic modes at Γ. One soft mode can dominate that part in a cell.", "known_error": "These weren't checked against measurements, and defect levels in a quenched cell's gap can inflate them. In 99 chalcogenide cells the electronic constant was a median 6% above that of a method in VASP, and the static one 9%. In this cell, the program warned that the k-points may be too few for this response.", "electronic_dielectric_constant": 10.3, "static_dielectric_constant": 18.7, "mean_born_charges_e": {"As": 0.76, "P": 0.59, "Sb": 2.83, "Se": -1.61}}, "run_times": ["r²SCAN+rVV10 relaxation, perturbation theory with a field and Allen–Feldman sums in our DFT code (98 atoms): 957 s on 16 vCPUs (AMD EPYC)."]}